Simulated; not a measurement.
{"formula": "Na2CeNpN4", "space_group": "P2/m", "property": "Mössbauer parameters", "of": {"nucleus": "237Np"}, "method": {"name": "r²SCAN", "program": "dft", "known_error": "In our tests its isomer shifts missed 6 measured ones by 6 mm/s on average, of a range of 92."}, "notes": ["The parameters are for atoms at rest. They are calculated with harder PAW data than usual. Velocities are for the γ ray of 59.54 keV. The coupling is eQVzz, for the ground level's tabulated quadrupole moment Q of +3886 mb (Stone, IAEA, INDC(NDS)-0833, 2021).", "The isomer shift is against NpAl₂, from the density at the nucleus by a straight line that is fitted to the measured shifts of 6 sites. So few sites, of which only one is in a metal, make the known error itself unsure. The one of Np(VI) was missed by 16 mm/s when it was left out of the fit. We haven't compared this nucleus's calculated couplings with measured ones.", "Spin–orbit coupling is left out, which can move the gradients at and beside Ce and Np. In our tests it moved some heavy elements' by next to nothing, and Bi's in Bi₂Se₃ by over half.", "The gradients are those of the magnetic state, whose order, uneven filling of the orbitals or slight distortion can give a site a gradient or an asymmetry that the structure's symmetry forbids.", "The remaining notes are on the crystal's structure and ground state.", "A partly filled 5f shell has several states in r²SCAN, and a calculation can end in one that is up to 0.1 eV per atom above the lowest, with another gap and another ranking of the magnetic orders.", "The ground state's moments on neptunium are the spins alone, without the orbital moments that spin–orbit coupling brings. The real moments on neptunium, and their order, may be quite different, or they may vanish.", "r²SCAN puts the filled 5f levels of neptunium too high and the empty ones too low, so the real gap may be much wider than r²SCAN's.", "With spin–orbit coupling a gap in r²SCAN is usually too narrow, so it needn't be nearer the real one than the gap without.", "r²SCAN can choose the wrong magnetic order, or give one to a crystal that really has none."], "structure": {"cell": {"a": 5.918, "b": 3.551, "c": 6.045, "beta": 109.39}, "sites": [["Na", "1a", 0, 0, 0], ["Na", "1f", 0, 0.5, 0.5], ["Ce", "1e", 0.5, 0.5, 0], ["Np", "1g", 0.5, 0, 0.5], ["N", "2m", 0.3184, 0, 0.7384], ["N", "2n", 0.3113, 0.5, 0.2841]], "relaxed_in": "r²SCAN", "starting_structure": "a calculated one from the Alexandria database"}, "values": {"sites": {"Np": {"isomer_shift_mm_per_s": -45, "quadrupole_coupling_mm_per_s": null}}}, "ground_state": {"method": "r²SCAN", "program": "dft", "energy_above_hull_meV_per_atom": 0, "magnetic_order": "antiferromagnetic"}, "notes_on_the_results": {"notes": ["At Np the calculation gives a quadrupole coupling eQVzz of +127.63 mm/s, from Vzz = +65.2 at 60° to its shortest bond (to N) and η = 0.66, with Vzz in 10²¹ V/m².", "No quadrupole coupling is given as a value, since the f shell may be partly filled, and this calculation can't be relied on for which of its orbitals are filled.", "No hyperfine field is given, since at Np it usually comes mostly from the 5f electrons' orbital moment, which needs spin–orbit coupling."]}, "run_times": {"this_property": ["r²SCAN single point with electric field gradients (16 atoms, 160 k-points, spin-polarised, 800 eV cutoff): 81 s on 16 vCPUs (Intel Xeon)."]}}